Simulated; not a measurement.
{"formula": "Na2UF6", "space_group": "P-3", "property": "surface energy and band edges", "of": {"face": "(0 0 0 1)", "terminations": ["Na, with 3 F at 0.13 Å beneath it as cut", "Na, with Na at 0.90 Å and 3 F at 1.03 Å beneath it as cut"]}, "method": {"name": "r²SCAN+U (U = 1 eV on uranium) on a slab", "program": "dft"}, "notes": ["The cut breaks 28.1 Na–F (2.35 to 2.51 Å) bonds per nm², for the two new faces together.", "The slab's two sides differ, so its energy and stress are their means, and any pair of numbers is in the order of the terminations.", "With a U, the d or f electrons at a face may have several states, and no other was sought.", "The slab is bare and stoichiometric. A learned potential (PET-OMat) chose its cut.", "The values leave out spin–orbit coupling.", "The remaining notes are on the crystal's structure and ground state.", "The ground state's moments on uranium are the spins alone, without the orbital moments that spin–orbit coupling brings. The real moments on uranium, and their order, may be quite different, or they may vanish.", "In our tests on UO₂, CeO₂ and CeF₃, the gap in r²SCAN+U was about 1 to 3 eV too narrow (against the measured gaps in Chen and Kaltsoyannis, J. Phys. Chem. C 126, 11426, 2022; Lukens et al., Chemical Science, 2023; and Itoh et al., Journal of Luminescence, 2009).", "With spin–orbit coupling a gap in r²SCAN+U is usually too narrow, so it needn't be nearer the real one than the gap without.", "r²SCAN+U can choose the wrong magnetic order, or give one to a crystal that really has none."], "caution": "Some of these results are doubtful; see the notes after them.", "values": {"mean_surface_energy_J_per_m2": null, "ionisation_energy_eV": null, "electron_affinity_eV": null}, "structure": {"cell": {"a": 6.085, "c": 7.165}, "sites": [["Na", "1a", 0, 0, 0], ["Na", "1b", 0, 0, 0.5], ["Na", "2d", "1/3", "2/3", 0.1255], ["U", "2d", "1/3", "2/3", 0.6428], ["F", "6g", 0.0841, 0.3917, 0.393], ["F", "6g", 0.0925, 0.384, 0.8559]], "relaxed_in": "r²SCAN+U (U = 1 eV on uranium)", "starting_structure": "a measured one from the Crystallography Open Database", "slab": {"atoms": 54, "thickness_A": 21.5, "surface_cell": {"a": 6.09, "b": 6.09, "gamma": 120.0}}}, "ground_state": {"method": "r²SCAN+U", "program": "dft", "energy_above_hull_meV_per_atom": 0, "magnetic_order": "antiferromagnetic", "kind_of_order_is_decided_in_this_method": false}, "notes_on_the_results": {"notes": ["As cut, the slab has an electric field inside, from a polar cut or from charge that passes between its sides, and it wasn't relaxed. Another termination of this face needn't have one. Such a field tilts a slab's levels, and makes its energy depend on its thickness. So its figures are unreliable, and none is given as a value.", "The remaining notes are on the crystal's structure and ground state.", "The crystal's relaxation began in space group P3 with 18 atoms in the primitive cell, and ended within 0.03 Å of the higher symmetry of space group P-3.", "The magnetic order is undecided, since the lowest states are too close to rank with confidence.", "The gap depends on the order: in r²SCAN+U and on the same k-points, another state, with a net moment of 2.0 μB per formula unit, has a gap that is 0.14 eV narrower."], "on_the_method": {"known_error": "None applies, since it gives no value."}}, "run_times": {"this_property": ["The learned potential PET-OMat, first guess at the structure, which DFT may not use (18 atoms): 8 s on 4 vCPUs (AMD EPYC).", "The learned potential PET-OMat, screening and relaxations of candidate slabs, 4 runs: from 2.5 min (at most 96 atoms, 1 face) to 7.6 min (at most 96 atoms, 12 faces) on 16 vCPUs (AMD EPYC), summing to 19 min.", "r²SCAN+U single point, with its SCF unconverged (54 atoms, 16 k-points, spin-polarised, cell with vacuum): 17 min on 16 vCPUs (AMD EPYC).", "r²SCAN+U single point, 11 runs (spin-polarised): from 69 s (36 atoms, 32 k-points) to 2.3 h (54 atoms, 16 k-points, cell with vacuum) on 16 vCPUs (AMD EPYC), summing to 3.1 h.", "r²SCAN+U single point, 2 runs (18 atoms, spin-polarised): 40 s (4×4×4 k-mesh) and 73 s (48 k-points) on 4 vCPUs (AMD EPYC).", "r²SCAN+U single point (54 atoms, 81 k-points, spin-polarised, cell with vacuum): 20 min on 32 vCPUs (AMD EPYC).", "r²SCAN+U relaxation in a fixed cell, 8 runs (spin-polarised): from 2.5 min (18 atoms, 48 k-points, 5 steps) to 2.3 h (108 atoms, 6 k-points, cell with vacuum, 15 steps) on 16 vCPUs (AMD EPYC), summing to 6.0 h.", "r²SCAN+U single point with band energies, 2 runs (108 atoms, 6 k-points, bands at 17 k-points, spin-polarised, cell with vacuum): 30 to 31 min each on 16 vCPUs (AMD EPYC).", "r²SCAN+U single point with band energies (18 atoms, 36 k-points, bands at 1 k-point, spin-polarised): 32 s on 4 vCPUs (AMD EPYC).", "HSE06 single point with band energies, 2 runs (18 atoms, 36 k-points, bands at 3 k-points, spin-polarised): 2.0 to 2.7 min each on 16 vCPUs (AMD EPYC).", "PBEsol+U single point, 2 runs (18 atoms, 12 k-points, spin-polarised): 8 to 9 s each on 4 vCPUs (AMD EPYC).", "PBEsol+U search for the lowest filling of the orbitals (18 atoms, 12 k-points, spin-polarised, light settings): 37 s on 4 vCPUs (AMD EPYC).", "HSE06 single point (72 atoms, 2 k-points, spin-polarised, cell with vacuum): 73 min on 16 vCPUs (AMD EPYC).", "HSE06 single point (72 atoms, 4 k-points, spin-polarised, cell with vacuum): 4.0 h on 32 vCPUs (AMD EPYC).", "Together these used 330 vCPU-hours.", "These runs were for 4 cuts of its faces together."]}}